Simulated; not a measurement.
{"formula": "Mn3Ni3As2P", "space_group": "P-62m", "property": "electric field gradients and quadrupole couplings", "method": {"name": "r²SCAN", "program": "our DFT code", "known_error": "In our tests on 74 crystals, none a known magnet or with a U, 83 quadrupole couplings lay typically 10% from the measured ones, but small ones can be far off, and in four salts with nearly degenerate d orbitals Fe's Mössbauer splittings were mostly 1.6 to 3 times too large."}, "notes": ["The gradients are for atoms at rest. Vzz is the tensor's principal value of largest size. A coupling is the size of eQVzz/h, for the isotope's tabulated quadrupole moment Q (Stone, IAEA, INDC(NDS)-0833, 2021).", "The gradient at Ni is less sure than the known error says. In our repeats of gradients over 0.3 × 10²¹ V/m² that passed our other checks, our DFT code's and VASP's sizes differed by over a quarter at 17 of 48 sites of Ni and 12 of 44 of Ir, against 4% of all others.", "The remaining notes are on the crystal's structure and ground state.", "r²SCAN can give a metal moments that are too large, or that the real one lacks, and can choose the wrong order.", "r²SCAN's large moments on Mn made several metals' volumes over 5% too large in our tests."], "caution": "Some of these results are doubtful; see the notes after them.", "structure": {"cell": {"a": 6.107, "c": 3.648}, "sites": [["Mn", "3f", 0.4008, 0, 0], ["Ni", "3g", 0.7598, 0, 0.5], ["As", "2d", "1/3", "2/3", 0.5], ["P", "1a", 0, 0, 0]], "relaxed_in": "r²SCAN", "starting_structure": "a calculated one from the Open Quantum Materials Database"}, "values": {"sites": {"Mn": {"Vzz_1e21_V_per_m2": 1.76, "asymmetry": 0.92, "isotope": "55Mn", "quadrupole_coupling_size_MHz": 14.1, "highest_NQR_line_MHz": 3.77}, "Ni": {"Vzz_1e21_V_per_m2": 1.13, "asymmetry": 0.75, "isotope": "61Ni", "quadrupole_coupling_size_MHz": 4.43, "highest_NQR_line_MHz": 2.41}, "As": {"Vzz_1e21_V_per_m2": -2.9, "asymmetry": 0.05, "Vzz_axis": "along c", "isotope": "75As", "quadrupole_coupling_size_MHz": 21.8, "highest_NQR_line_MHz": 10.9}, "P": {"Vzz_1e21_V_per_m2": 0.65, "asymmetry": 0.99}}}, "ground_state": {"method": "r²SCAN", "program": "our DFT code", "energy_above_hull_meV_per_atom": 15, "magnetic_order": "antiferromagnetic"}, "notes_on_the_results": {"notes": ["By Löwdin's projections, As's p orbital along the axis of Vzz holds 1.44 electrons, and the two across it 1.37 each on average. These counts move charge from anions to cations, so they compare only between sites with like neighbours, and to about 0.03 electron. In our tests an imbalance of under 0.2 electron followed the gradient poorly.", "At Mn, Ni and P, a coarser mesh of k-points may change the gradient by up to a quarter, or by 0.04 × 10²¹ V/m² where it is small.", "The gradients are those of the magnetic state, whose order, uneven filling of the orbitals or slight distortion can give a site a gradient or an asymmetry that the structure's symmetry forbids. Where it makes a site's atoms differ, the largest is given. Vzz runs from −1.65 to +1.76 at Mn and from +0.93 to +1.13 at Ni. An NQR line leaves out the hyperfine field of that order, which would split it.", "Where the asymmetry is near 1, Vzz's sign and axis say little.", "The remaining notes are on the crystal's structure and ground state.", "A non-collinear magnetic order, of which none was calculated, is likely to be lower."]}, "run_times": {"this_property": ["Our DFT code, r²SCAN single point with electric field gradients, 2 runs (18 atoms, spin-polarised): 1.7 min (360 k-points) and 3.1 min (810 k-points) on 16 vCPUs (AMD EPYC).", "Our DFT code, r²SCAN single point (18 atoms, 360 k-points, spin-polarised): 2.4 min on 16 vCPUs (AMD EPYC).", "Together these used 1.9 vCPU-hours."]}}